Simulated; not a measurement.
{"formula": "SrCu5", "space_group": "P6/mmm", "property": "optical response and colour of a metal", "method": {"name": "r²SCAN", "program": "dft", "known_error": "In our tests on 21 metals, its reflectance near 633 nm missed the measured one by 4 percentage points in the median, but by 19 to 28 in copper, TiN and AuAl₂, and in an earlier test by 38 in VN."}, "notes": ["The spectrum is that of independent particles, without local fields or spin–orbit coupling. The free electrons' damping isn't calculated, but taken as 0.1 eV. The transitions between bands are smeared by 0.1 eV, and their lifetimes, which would smooth peaks and dips, are left out.", "A reflectance is a flat surface's at normal incidence, and the colour is that of its mirror reflection in daylight. They and ε are means over polarisations. The film is free-standing and has that mean ε, and the sunlight is AM1.5G. The sphere is far smaller than the wavelength, and a value for a range is a mean over photon energy.", "r²SCAN puts the filled d bands of Cu too high, so any transitions from them begin too low, in a true metal by some tenths of an eV.", "The lowest plasmon is taken as the first energy at which ε₁ rises through zero with an ε₂ under 2, or under 5 if that zero is sharp. The strongest peak of energy loss can lie far higher."], "values": {"unscreened_plasma_energy_of_free_electrons_eV": 5.82, "least_unscreened_plasma_energy_over_polarisations_eV": 4.81, "polarisation_of_plasmon_and_onset": "along c", "lowest_plasmon_eV": 7.15, "interband_onset_eV": null, "reflectance_percent": {"450 nm": 55, "550 nm": 61, "633 nm": 63, "650 nm": 67}, "permittivity_at_633_nm": {"ε1": -7.8, "ε2": 9.6}, "interband_ε2": {"0.5 eV": 75, "0.75 eV": 34, "1 eV": 25, "1.25 eV": 20, "1.5 eV": 13, "2 eV": 9.8, "3 eV": 7.2, "5 eV": 4.4}, "plasmonic_quality_−ε1/ε2_at_633_nm": 0.82, "colour_CIELAB": {"L*": 82, "a*": 0, "b*": 6, "C*": 6}, "sunlight_absorbed_by_an_opaque_piece_percent": 29, "daylight_through_a_10_nm_film_percent": 39, "width_of_hyperbolic_range_eV": 0.0, "absorption_of_a_small_sphere_in_water_um2_per_um3": {"400 to 700 nm": 28, "700 to 1350 nm": 3.6}, "mean_interband_ε2_from_800_to_2500_nm": 29}, "structure": {"cell": {"a": 5.231, "c": 3.968}, "sites": [["Sr", "1a", 0, 0, 0], ["Cu", "2c", "1/3", "2/3", 0], ["Cu", "3g", 0.5, 0, 0.5]], "relaxed_in": "r²SCAN", "starting_structure": "a measured one from the Crystallography Open Database"}, "ground_state": {"method": "r²SCAN", "program": "dft", "energy_above_hull_meV_per_atom": 0, "magnetic_order": "none"}, "notes_on_the_results": {"notes": ["The free electrons' plasma energy is 5.82 eV (4.8 across c and 7.4 along c). The plasmon is given for light polarised along c, where the crystal conducts best. With the transitions between bands, the lowest plasmon lies at 7.15 eV, where that polarisation's ε₁ rises through zero and ε₂, with the free electrons' part, is 1.6. By axis, the lowest plasmons are: none under 8 eV across c and 7.15 eV along c.", "For light polarised along c, the ε₂ of the transitions between bands is already over 1 at 0.3 eV, the lowest energy that is looked at, so no onset is given. A clear window, in which it stays under 1 just above the plasmon, is looked for only where the plasmon lies under 5 eV.", "At 633 nm, depending on the polarisation, it reflects 62% across c and 66% along c, a contrast of 4 points.", "The absorption of a small sphere of it in water has no strong, clear peak between 0.5 and 5 eV, but rises to 104 μm² per μm³ by 5 eV. The sphere's plasmon needs ε₁ near −3.5 and a small ε₂.", "From 7.16 eV to 8 eV, the highest that is looked at, ε₁ is negative for one polarisation and positive for another. But to count as hyperbolic it has to be larger in size than ε₂ in both, and no such range is 0.05 eV wide. Within that stretch it comes nearest at 7.82 eV, where ε is −0.39 + 2.2i across c and 0.30 + 1.7i along c."]}, "run_times": {"this_property": ["r²SCAN single point with independent-particle optics (6 atoms, 891 k-points, 34 empty bands): 14 min on 4 vCPUs (AMD EPYC)."]}}